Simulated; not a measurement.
{"formula": "Ge2OF2", "space_group": "C2/m", "property": "dielectric response", "method": {"name": "r²SCAN perturbation theory for the field, and r²SCAN+rVV10 finite displacements for the vibrations, at 0 K", "program": "dft", "known_error": "In our tests against measurements, in r²SCAN, electronic permittivities of main-group and closed-shell compounds were typically 4% too high (65 crystals)."}, "notes": ["The indices and the reflectance, at normal incidence, hold well below the gap and above the vibrations, and the polarisability is by Clausius and Mossotti's relation. A single permittivity is a mean over directions, and the single index and the reflectance follow from the mean electronic permittivity. The principal indices are listed lowest first, and the birefringence is their spread.", "Tensors have x along a and y in the plane of a and b, and a Born tensor is that of the atom at its site's listed position, with a row for each direction of the field. An element's sites are numbered in the structure's order.", "The listed frequencies are harmonic, at Γ and transverse, with each degenerate set given once, and a negative one is imaginary. Stability away from Γ wasn't calculated.", "The remaining notes are on the crystal's structure and ground state.", "The gap in r²SCAN+rVV10 is typically 20 to 30% too narrow, by our tests."], "values": {"static_permittivity": null, "electronic_permittivity": 3.68, "ionic_permittivity": null, "refractive_index": 1.92, "principal_refractive_indices": [1.877, 1.908, 1.968], "birefringence": 0.091, "reflectance_below_the_gap": 0.099, "electronic_polarisability_Å3_per_formula_unit": 8.89, "static_permittivity_tensor": null, "electronic_permittivity_tensor": [[3.59, 0, 0.14], [0, 3.64, 0], [0.14, 0, 3.81]], "born_charges_e": [{"site": "Ge1", "mean": 2.59, "tensor": [[2.65, 0, -0.56], [0, 2.63, 0], [-0.58, 0, 2.48]]}, {"site": "Ge2", "mean": 2.63, "tensor": [[2.68, 0, 0.27], [0, 2.5, 0], [0.44, 0, 2.72]]}, {"site": "O", "mean": -2.16, "tensor": [[-1.79, 0, -1.26], [0, -2.2, 0], [-1.75, 0, -2.5]]}, {"site": "F", "mean": -1.53, "tensor": [[-1.77, 0.43, 0.77], [0.57, -1.47, -0.43], [0.95, -0.52, -1.35]]}], "infrared_active_frequencies_cm-1": [59, 115, 136, 155, 185, 225, 261, 311, 352, 386, 552, 555], "permittivity_that_each_adds": null, "other_optical_frequencies_cm-1": [-20, 85, 96, 131, 144, 160, 167, 184, 265, 291, 342, 359, 409, 445, 691], "highest_polar_longitudinal_frequency_cm-1": 678}, "structure": {"cell": {"a": 8.697, "b": 7.783, "c": 4.743, "beta": 100.43}, "sites": [["Ge", "4g", 0, 0.1899, 0], ["Ge", "4i", 0.2772, 0, 0.5178], ["O", "4i", 0.1092, 0, 0.2015], ["F", "8j", 0.1729, 0.1713, 0.7011]], "relaxed_in": "r²SCAN+rVV10", "starting_structure": "a calculated one from the Alexandria database"}, "ground_state": {"method": "r²SCAN+rVV10", "program": "dft", "energy_above_hull_meV_per_atom": 71, "magnetic_order": "none"}, "notes_on_the_results": {"notes": ["The static permittivity is too unsure to count as a result. A vibration at Γ is imaginary, at 20i cm⁻¹, so in r²SCAN+rVV10 the crystal would distort, unless zero-point motion or heat holds it. The ions' response holds only at a minimum. Moving the atoms along the vibration at 20i cm⁻¹ would lower the space group to P-1. As calculated, the static permittivity would be 7.65 along b, and from 8.05 to 74.0 in the plane of a and c, with a mean of 29.9.", "The lowest optical vibration's kinetic energy is 89% Ge and 11% F, and the highest one's 94% O.", "By site, the lowest vibration's kinetic energy is 72% Ge1, 16% Ge2 and 11% F.", "The structure's symmetry forbids piezoelectricity."]}, "run_times": {"this_property": ["r²SCAN+rVV10 finite-difference Γ-point phonons with their ground state (10 atoms, 60 k-points): 33 s on 16 vCPUs (AMD EPYC).", "r²SCAN DFPT permittivity and Born charges with their ground state (10 atoms, 60 k-points, further k-points of its own for the field's response): 10 s on 16 vCPUs (AMD EPYC).", "Together these used 11 vCPU-minutes."]}}